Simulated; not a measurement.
{"formula": "Ti8AlSb2", "space_group": "C2/m", "property": "plasma frequency and Fermi velocity", "method": {"name": "r²SCAN", "program": "The DFT code and BoltzTraP2 26.3.1", "known_error": "In our tests on 28 metals, its plasma frequencies missed the measured ones by 13% in the median and were mostly too high, most of all in the magnets Fe and FeSn, at 1.7 and 2.6 times the measured."}, "notes": ["BoltzTraP2 interpolated the bands from 2102 irreducible k-points. The sums over the Fermi surface are at 300 K, without spin–orbit coupling, averaged over magnetic domains. The plasma frequency is Drude's, unscreened. All electrons are taken to have one mean free path λ, which isn't calculated. Correlations that make electrons heavier are left out.", "These are the figures of the magnetic order that is given, and can change much with that order.", "The remaining notes are on the crystal's structure and ground state.", "r²SCAN can give a metal moments that are too large, or that the real one lacks, and can choose the wrong order."], "caution": "The crystal's structure or ground state is in some doubt; see the notes after the results.", "structure": {"cell": {"a": 15.623, "b": 3.877, "c": 7.027, "beta": 110.88}, "sites": [["Ti", "4i", 0.0785, 0, 0.4465], ["Ti", "4i", 0.1738, 0, 0.9237], ["Ti", "4i", 0.359, 0, 0.7928], ["Ti", "4i", 0.4588, 0, 0.241], ["Al", "2a", 0, 0, 0], ["Sb", "4i", 0.2929, 0, 0.3363]], "relaxed_in": "r²SCAN", "starting_structure": "a calculated one from the Alexandria database"}, "values": {"plasma_frequency_eV": 1.32, "rms_fermi_velocity_1e5_m_per_s": 1.55, "resistivity_times_mean_free_path_1e-16_ohm_m2": 47.2, "lowest_plasma_frequency_eV": 1.26, "highest_plasma_frequency_eV": 1.39, "resistivity_times_mean_free_path_along_best_axis_1e-16_ohm_m2": 42.7, "resistivity_times_mean_free_path_along_worst_axis_1e-16_ohm_m2": 52.0}, "ground_state": {"method": "r²SCAN", "program": "dft", "energy_above_hull_meV_per_atom": 71, "magnetic_order": "antiferromagnetic"}, "notes_on_the_results": {"notes": ["The plasma frequency is 1.39 eV at 20° from the normal to the ab plane, 1.30 at 20° from a and 1.26 along b, with a root mean square of 1.32. On their own k-mesh, these sums have 0.50 states per eV and atom at the Fermi level.", "The resistivity times λ is 42.7 × 10⁻¹⁶ Ω m² at 24° from the normal to the ab plane, 47.7 at 4° from [10−1] and 52.0 along b, with a harmonic mean of 47.2.", "The remaining notes are on the crystal's structure and ground state.", "In its magnetic order, a distortion strains the crystal by up to 0.3% and shifts atoms by up to 0.01 Å, which is averaged out in the structure that is given."]}, "run_times": {"this_property": ["r²SCAN single point with band energies, 12 runs (22 atoms, 240 k-points, spin-polarised): from 92 s (bands at 106 k-points) to 8.6 min (bands at 420 k-points) on 16 vCPUs, summing to 59 min.", "BoltzTraP2, band interpolation and Boltzmann transport, 4 runs (22 atoms): from 4 s (22 bands, 106 irreducible k-points) to 28 s (24 bands, 2,102 irreducible k-points) on 4 vCPUs (AMD EPYC), summing to 44 s.", "Together these used 16 vCPU-hours."]}}